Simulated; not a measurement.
{"formula": "SrV2O6", "space_group": "C2/m", "property": "point defect", "of": {"defect": "interstitial V"}, "method": {"name": "r²SCAN supercell at one k-point, searched from several starting structures in PBEsol, corrected for its size, and set against HSE06's band edges", "program": "VASP 6.6.1, with our DFT code for the band edges and the permittivity, and pydefect 0.10.1 for the correction"}, "notes": ["Charges from +5 to −1 were calculated, in a supercell of 72 atoms whose images lie 9.8 Å apart. There, at one mean-value k-point, away from Γ, VASP relaxed 33 defect structures with PBEsol, and then, with r²SCAN, the best at each charge that the defect held. A relaxation stops, often at its first step in the second functional, once it is predicted to gain under 4 meV more in the first or 8 meV in the second, and that gain is counted. One that runs out of steps may have up to 50 meV left. The size correction (after Kumagai and Oba) uses a static permittivity of 9 to 32 by axis.", "Only its likeliest places were calculated, so a lower one may have been missed. Only the nearest neighbours are listed, so longer bonds may be left out.", "The remaining notes are on the crystal's structure and ground state.", "In our tests on thirteen oxides of pentavalent V, the gap in r²SCAN was from 13% narrower than the measured one to 30% wider, and more often wider."], "caution": "Some of these results are doubtful; see the notes after them.", "values": {"stable_charges": null, "transition_levels": null, "formation_energy_with_fermi_level_at_valence_band_top_eV": null, "formation_energy_with_fermi_level_in_mid_gap_eV": null}, "structure": {"cell": {"a": 9.298, "b": 3.635, "c": 7.397, "beta": 109.35}, "sites": [["Sr", "2a", 0, 0, 0], ["V", "4i", 0.1858, 0, 0.6307], ["O", "4i", 0.0244, 0, 0.6794], ["O", "4i", 0.3019, 0, 0.4355], ["O", "4i", 0.3184, 0, 0.8488]], "relaxed_in": "r²SCAN", "starting_structure": "a calculated one from the Alexandria database"}, "ground_state": {"method": "r²SCAN", "program": "our DFT code", "energy_above_hull_meV_per_atom": 33, "magnetic_order": "none"}, "notes_on_the_results": {"notes": ["The perfect crystal gains by a distortion that a defect or a carrier set off in another calculation, so it is probably unstable at 0 K, and these numbers are for the undistorted form.", "The band edges are HSE06's, by our DFT code, 4.0 eV apart. Aligned by the mean electrostatic potential, HSE06's valence-band top lies 0.67 eV below r²SCAN's, and its conduction-band bottom 0.52 eV above r²SCAN's, whose gap is 2.80 eV with the supercell's settings. Unless it is said below, a deep level stays put while those edges move, so its depth changes by that edge's shift.", "The defect's levels aren't settled, since at a charge of +5 the whole cell rearranged. Started from the same rearrangement, the perfect supercell gains nothing that matters in PBEsol, so the rearrangement is the defect's own, and reaches too far for this cell.", "The study goes on without counting those runs of the defect, so none of the numbers below is settled. As the Fermi level rises through the gap, the defect's charge goes from +5 to +4, then +3, then +2, then 0. (+5/+4) lies 1.87 eV above the valence-band top and 2.13 eV below the conduction-band bottom. (+4/+3) lies 2.09 eV above the valence-band top and 1.91 eV below the conduction-band bottom. (+3/+2) lies 2.30 eV above the valence-band top and 1.70 eV below the conduction-band bottom. (+2/0) lies 3.12 eV above the valence-band top and 0.88 eV below the conduction-band bottom. It takes more than one electron at once (negative U), and there the charge +1 lies 0.32 eV higher. But one of the defect's orbitals is on the border between those that move with their band edge and those that don't, which leaves its acceptor level (between 3.41 and 4.00 eV above the valence-band top) unsettled.", "At a charge of +3, with two unpaired electrons and 67% of the atoms' spin on four V, it has 3 O at 1.71 Å, and one Sr atom has moved 0.8 Å away from it. At a charge of +2, with three unpaired electrons and 79% of the atoms' spin on six V, it has 3 O at 1.70 to 1.73 Å, and one Sr atom has moved 0.8 Å away from it. At a charge of +4, with one unpaired electron and 64% of the atoms' spin on three V, it has 3 O at 1.69 to 1.73 Å, and one Sr atom has moved 0.8 Å away from it. At a charge of +5, it has 5 O at 1.72 to 2.10 Å, and one Sr atom has moved 0.8 Å away from it. At a charge of 0, with one unpaired electron and 81% of the atoms' spin on four V, it has 6 O at 1.90 to 2.06 Å.", "Formation energy, not settled: 0.69 eV with the Fermi level in mid-gap (−9.17 eV at the valence-band top and 3.32 eV at the conduction-band bottom), under the conditions of growth that favour the defect most, with a chemical potential, counted from the element at 0 K, of −5.49 eV for V, in equilibrium with solid V₂O₅ from our own calculations, solid Sr₂V₂O₇ and solid SrV₆O₁₅ from the Materials Project. Under the conditions that favour it least, it costs 0.43 eV more. Where the energy is below zero, the defect would form until it had moved the Fermi level. These energies put the crystal 29 meV per atom above its competing phases of other formulas, which is within the functional's error, so it is taken as level with them, which narrows the chemical potentials' range or fixes them.", "At a charge of +3 the defect can capture a hole from the valence-band top, which frees 2.09 eV. Its luminescence isn't settled, since its levels aren't, so these numbers are only for information. The atoms then move, by 1.2 amu^½ Å in mass-weighted distance, and give 0.55 eV to phonons, so the emission peaks at 1.55 eV. Of that relaxation, 0.35 eV is the correction for the cell's size, mostly for the ions' polarisation beyond it. The motion and its forces are only those within the cell. By the forces that set off that motion, the phonons' mean energy is 69 meV, and so the Huang–Rhys factor is 7.9. That makes the band 0.46 eV wide at half its height in the cold, and 0.49 eV at 300 K. The two states' parabolas cross 1.1 eV up, which is the classical barrier to capture without light. Any error in HSE06's gap passes into these energies.", "At a charge of +5 and +3 at least one starting structure didn't settle, or rearranged the whole cell, and is left out. Where V has a partly filled d or f shell, its levels are less sure, since r²SCAN misplaces such a shell. At a charge of +5 the correction for the cell's size is 2.2 eV. It takes the charge as a point, and hasn't been tested here at so high a charge, so what rests on that state is less sure than usual. Not every starting structure settled in the search for a distortion that traps an electron at a charge of +5, so a lower state at a charge of +4 may have been missed.", "These further numbers aren't settled. Another state at a charge of +5 isn't counted, since the whole cell rearranged. A state at a charge of −1 isn't counted, since a carrier is too loosely held for this method to be trusted on its energy. If they are counted, then by r²SCAN's own states, at +5, +4, +3, +2, +1, 0 and −1, (+5/+3) lies 1.90 eV below the conduction-band bottom, and (0/−1) lies 0.07 eV below the conduction-band bottom. A carrier in a wide orbital is counted from its band edge there, and moves with it from r²SCAN to HSE06. The energy of so spread an electron depends on the cell. At its one k-point, the perfect crystal's lowest empty level lies 0.00 eV above the conduction-band bottom. The formation energy in mid-gap is then 0.59 eV, under the conditions of growth that favour the defect most. At a charge of +4 the search for a trapped electron found one that is bound by 2.00 eV, but without the electron that structure relaxes in PBEsol to 0.17 eV below the counted one at +5. The distortion that traps the electron costs 0.69 eV, so that its light would peak at 1.31 eV.", "The remaining notes are on the crystal's structure and ground state.", "The crystal lies 33 meV per atom above another structure of this formula, a measured one (COD 1540209) in space group Pnma."], "on_the_method": {"known_error": "This sort of defect wasn't checked systematically, but donors' levels deeper than 0.1 eV were 0.4 eV from measured ones on average, and anion vacancies' 0.6 eV; formation energies were 0.5 eV off for Schottky and Frenkel pairs, nearly all in halides, and a like calculation of neutral oxygen vacancies was 0.8 eV off."}}, "run_times": {"this_property": ["Our DFT code, r²SCAN single point (9 atoms, 100 k-points): 10 s on 4 vCPUs (Intel Xeon).", "Our DFT code, HSE06 single point with band energies (9 atoms, 100 k-points, bands at 2 k-points): 44 s on 16 vCPUs (AMD EPYC).", "Our DFT code, r²SCAN single point with band energies (9 atoms, 192 k-points, bands at 4 k-points): 12 s on 4 vCPUs (Intel Xeon).", "Our DFT code, r²SCAN DFPT Γ-point phonons, permittivity and Born charges with their ground state (9 atoms, 120 k-points, further k-points of its own for the field's response): 17 s on 16 vCPUs (AMD EPYC).", "pydefect, finite-size charge corrections, 47 runs: 2 to 5 s each on 4 vCPUs, summing to 2.2 min.", "Its runs, timed or not, include those on the perfect crystal, and any on an element, but not those behind its hull of competing phases."]}}